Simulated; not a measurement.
{"series": "Wet etching of SiH₂(OH)–SiH₂SiH₃, with 3 further water molecules", "what_changes": "the etchant", "about": "These values are gathered from the members' own records, and the series may have further members that aren't given here. A pair of members is compared in the methods that have both. The methods disagree on it if two put it in opposite orders, each by more than any stated margin, and it's otherwise too close to tell if one is within that margin. Signs are counted likewise. A percentage is null where the mean size is within the margin. Agreement between methods doesn't show that they're right.", "quantities": [{"quantity": "the free-energy barrier at 25 °C, in kJ/mol, as the largest rise from the separate reactants, their complex or an intermediate", "methods_and_checks": ["Each cluster is a free molecule, whose name gives the bond that breaks after a dash, or as atoms 1 and 2 of its SMILES, and one step's rate isn't a film's etch rate. The functionals' values are def2-TZVPD single points by PySCF 2.15.1, in SMD water unless another continuum is named, on B3LYP-D4's structures, which a learned potential proposed, and with B3LYP-D4's vibrations. Any CCSD(T) is Psi4 1.11's DLPNO, with MP2's correction to the basis limit and ωB97M-V's solvation. The separate reactants are the cluster alone, and the etchant with its waters, each at 1 mol/L but for water, which is pure. Every method's barrier is along the path whose top is the lowest found by ωB97M-V, though it may start from a minimum beside that path, and every method's highest free energy is on that same path, which needn't be the lowest by the other methods. These calculations missed their check against measurements. ωB97M-V's barriers are 13 kJ/mol (17%) off on average for molecules in water, and order 49 of 53 clearly different pairs rightly, but its differences are about as far off as the measured ones are large. Against films' etch rates it's 27 kJ/mol (30%) off for Si, Ge and their compounds, and 44 (54%) too low for metals' oxides. It orders only 24 of 35 clear pairs of films rightly, and wrongly makes nitride faster than silica in dilute HF, and Ge slower than Si in H₂O₂.", {"for": ["OH⁻"], "about": "Water's own path also runs in such a bath, so a barrier above water's doesn't mean that this etchant slows the step."}, {"for": ["H₂O₂, as an oxidant", "HO₂⁻, as an oxidant", "peracetic acid, as an oxidant"], "about": "In our oxidations by peroxides, ωB97M-V is on average 14 kJ/mol (about 12% of the barrier) above CCSD(T) at 100 highest saddles whose O–O is over 1.7 Å, by up to 49, but on average level with it at 292 shorter ones. So a barrier with a long O–O is probably too high, and its choice between two mechanisms with unlike O–O lengths is unreliable."}, {"for": ["H₂O₂, as an oxidant", "HO₂⁻, as an oxidant", "peracetic acid, as an oxidant"], "about": "The products' complex is the lowest oxidised form that was found, which may lie further steps beyond the last saddle."}], "members": [{"member": "water", "note": "Direct.", "ωB97M-V": 91.0, "PBE0-D3(BJ)": 91.4, "r²SCAN-D4": 89.2, "LC-ωPBE-D3(BJ)": 109.4, "CCSD(T)": 105.9, "ωB97M-V in C-PCM": 102.3}, {"member": "OH⁻", "note": "Associative.", "ωB97M-V": 47.2, "PBE0-D3(BJ)": 52.7, "r²SCAN-D4": 49.2, "LC-ωPBE-D3(BJ)": 50.1, "CCSD(T)": 54.8, "ωB97M-V in C-PCM": 46.3}, {"member": "HF", "note": "Associative.", "ωB97M-V": 74.8, "PBE0-D3(BJ)": 77.9, "r²SCAN-D4": 72.2, "LC-ωPBE-D3(BJ)": 94.1, "CCSD(T)": 86.7, "ωB97M-V in C-PCM": 84.2}, {"member": "F⁻", "note": "Associative.", "ωB97M-V": 45.2, "PBE0-D3(BJ)": 52.3, "r²SCAN-D4": 45.9, "LC-ωPBE-D3(BJ)": 71.3, "CCSD(T)": 53.5, "ωB97M-V in C-PCM": 41.3}, {"member": "HF₂⁻", "note": "Associative.", "ωB97M-V": 62.9, "PBE0-D3(BJ)": 64.4, "r²SCAN-D4": 59.0, "LC-ωPBE-D3(BJ)": 86.9, "CCSD(T)": 75.3, "ωB97M-V in C-PCM": 57.6}, {"member": "H₂O₂, as an oxidant", "note": "Oxidation in several steps.", "ωB97M-V": 107.3, "PBE0-D3(BJ)": 91.5, "r²SCAN-D4": 59.8, "LC-ωPBE-D3(BJ)": 127.9, "CCSD(T)": 107.4, "ωB97M-V in C-PCM": 107.9}, {"member": "HO₂⁻, as an oxidant", "note": "Oxidation in several steps.", "ωB97M-V": 29.9, "PBE0-D3(BJ)": 33.9, "r²SCAN-D4": 30.0, "LC-ωPBE-D3(BJ)": 55.1, "CCSD(T)": 34.7, "ωB97M-V in C-PCM": 24.3}, {"member": "peracetic acid, as an oxidant", "note": "Oxidation in several steps.", "ωB97M-V": 85.3, "PBE0-D3(BJ)": 75.4, "r²SCAN-D4": 60.3, "LC-ωPBE-D3(BJ)": 103.4, "ωB97M-V in C-PCM": 92.7}], "agreement": {"margin": 4.0, "all methods": {"on_each_member's_sign": {"agree": 8, "disagree": 0}, "on_each_pair's_order": {"agree": 20, "disagree": 5, "too_close_to_tell": 3}}, "PBE0-D3(BJ) against ωB97M-V": {"on_each_member's_sign": {"agree": 8, "disagree": 0}, "on_each_pair's_order": {"agree": 25, "disagree": 0, "too_close_to_tell": 3}, "mean_difference": -0.512, "mean_absolute_difference_as_percent_of_the_mean_size": 8.7, "mean_absolute_difference_in_changes_between_members_as_percent_of_their_mean_size": 27.8}, "r²SCAN-D4 against ωB97M-V": {"on_each_member's_sign": {"agree": 8, "disagree": 0}, "on_each_pair's_order": {"agree": 21, "disagree": 3, "too_close_to_tell": 4}, "mean_difference": -9.75, "mean_absolute_difference_as_percent_of_the_mean_size": 15.4, "mean_absolute_difference_in_changes_between_members_as_percent_of_their_mean_size": 54.4}, "LC-ωPBE-D3(BJ) against ωB97M-V": {"on_each_member's_sign": {"agree": 8, "disagree": 0}, "on_each_pair's_order": {"agree": 26, "disagree": 1, "too_close_to_tell": 1}, "mean_difference": 19.3, "mean_absolute_difference_as_percent_of_the_mean_size": 28.4, "mean_absolute_difference_in_changes_between_members_as_percent_of_their_mean_size": 24.1}, "ωB97M-V in C-PCM against ωB97M-V": {"on_each_member's_sign": {"agree": 8, "disagree": 0}, "on_each_pair's_order": {"agree": 27, "disagree": 0, "too_close_to_tell": 1}, "mean_difference": 1.63, "mean_absolute_difference_as_percent_of_the_mean_size": 8.2, "mean_absolute_difference_in_changes_between_members_as_percent_of_their_mean_size": 25.3}, "CCSD(T) against ωB97M-V": {"on_each_member's_sign": {"agree": 7, "disagree": 0}, "on_each_pair's_order": {"agree": 19, "disagree": 0, "too_close_to_tell": 2}, "mean_difference": 8.57, "mean_absolute_difference_as_percent_of_the_mean_size": 13.1, "mean_absolute_difference_in_changes_between_members_as_percent_of_their_mean_size": 18.2}}}, {"quantity": "the path's highest free energy above the separate reactants at 25 °C, in kJ/mol", "methods_and_checks": ["Each cluster is a free molecule, whose name gives the bond that breaks after a dash, or as atoms 1 and 2 of its SMILES, and one step's rate isn't a film's etch rate. The functionals' values are def2-TZVPD single points by PySCF 2.15.1, in SMD water unless another continuum is named, on B3LYP-D4's structures, which a learned potential proposed, and with B3LYP-D4's vibrations. Any CCSD(T) is Psi4 1.11's DLPNO, with MP2's correction to the basis limit and ωB97M-V's solvation. The separate reactants are the cluster alone, and the etchant with its waters, each at 1 mol/L but for water, which is pure. Every method's barrier is along the path whose top is the lowest found by ωB97M-V, though it may start from a minimum beside that path, and every method's highest free energy is on that same path, which needn't be the lowest by the other methods. These calculations missed their check against measurements. ωB97M-V's barriers are 13 kJ/mol (17%) off on average for molecules in water, and order 49 of 53 clearly different pairs rightly, but its differences are about as far off as the measured ones are large. Against films' etch rates it's 27 kJ/mol (30%) off for Si, Ge and their compounds, and 44 (54%) too low for metals' oxides. It orders only 24 of 35 clear pairs of films rightly, and wrongly makes nitride faster than silica in dilute HF, and Ge slower than Si in H₂O₂.", {"for": ["OH⁻"], "about": "Water's own path also runs in such a bath, so a barrier above water's doesn't mean that this etchant slows the step."}, {"for": ["H₂O₂, as an oxidant", "HO₂⁻, as an oxidant", "peracetic acid, as an oxidant"], "about": "In our oxidations by peroxides, ωB97M-V is on average 14 kJ/mol (about 12% of the barrier) above CCSD(T) at 100 highest saddles whose O–O is over 1.7 Å, by up to 49, but on average level with it at 292 shorter ones. So a barrier with a long O–O is probably too high, and its choice between two mechanisms with unlike O–O lengths is unreliable."}, {"for": ["H₂O₂, as an oxidant", "HO₂⁻, as an oxidant", "peracetic acid, as an oxidant"], "about": "The products' complex is the lowest oxidised form that was found, which may lie further steps beyond the last saddle."}], "members": [{"member": "water", "ωB97M-V": 91.0, "PBE0-D3(BJ)": 91.4, "r²SCAN-D4": 89.2, "LC-ωPBE-D3(BJ)": 109.4, "CCSD(T)": 105.9, "ωB97M-V in C-PCM": 102.3}, {"member": "OH⁻", "ωB97M-V": 31.6, "PBE0-D3(BJ)": 36.0, "r²SCAN-D4": 29.1, "LC-ωPBE-D3(BJ)": 38.8, "CCSD(T)": 37.2, "ωB97M-V in C-PCM": 29.6}, {"member": "HF", "ωB97M-V": 74.8, "PBE0-D3(BJ)": 77.9, "r²SCAN-D4": 72.2, "LC-ωPBE-D3(BJ)": 94.1, "CCSD(T)": 86.7, "ωB97M-V in C-PCM": 84.2}, {"member": "F⁻", "ωB97M-V": 45.2, "PBE0-D3(BJ)": 52.3, "r²SCAN-D4": 45.9, "LC-ωPBE-D3(BJ)": 71.3, "CCSD(T)": 53.5, "ωB97M-V in C-PCM": 41.3}, {"member": "HF₂⁻", "ωB97M-V": 62.9, "PBE0-D3(BJ)": 64.4, "r²SCAN-D4": 59.0, "LC-ωPBE-D3(BJ)": 86.9, "CCSD(T)": 75.3, "ωB97M-V in C-PCM": 57.6}, {"member": "H₂O₂, as an oxidant", "ωB97M-V": 107.3, "PBE0-D3(BJ)": 91.5, "r²SCAN-D4": 59.8, "LC-ωPBE-D3(BJ)": 127.9, "CCSD(T)": 107.4, "ωB97M-V in C-PCM": 107.9}, {"member": "HO₂⁻, as an oxidant", "ωB97M-V": 29.9, "PBE0-D3(BJ)": 33.9, "r²SCAN-D4": 27.5, "LC-ωPBE-D3(BJ)": 55.1, "CCSD(T)": 34.7, "ωB97M-V in C-PCM": 24.3}, {"member": "peracetic acid, as an oxidant", "ωB97M-V": 85.3, "PBE0-D3(BJ)": 75.4, "r²SCAN-D4": 60.3, "LC-ωPBE-D3(BJ)": 103.4, "ωB97M-V in C-PCM": 92.7}], "agreement": {"margin": 4.0, "all methods": {"on_each_member's_sign": {"agree": 8, "disagree": 0}, "on_each_pair's_order": {"agree": 21, "disagree": 4, "too_close_to_tell": 3}}, "PBE0-D3(BJ) against ωB97M-V": {"on_each_member's_sign": {"agree": 8, "disagree": 0}, "on_each_pair's_order": {"agree": 25, "disagree": 0, "too_close_to_tell": 3}, "mean_difference": -0.65, "mean_absolute_difference_as_percent_of_the_mean_size": 8.8, "mean_absolute_difference_in_changes_between_members_as_percent_of_their_mean_size": 25.1}, "r²SCAN-D4 against ωB97M-V": {"on_each_member's_sign": {"agree": 8, "disagree": 0}, "on_each_pair's_order": {"agree": 21, "disagree": 3, "too_close_to_tell": 4}, "mean_difference": -10.6, "mean_absolute_difference_as_percent_of_the_mean_size": 16.4, "mean_absolute_difference_in_changes_between_members_as_percent_of_their_mean_size": 47.2}, "LC-ωPBE-D3(BJ) against ωB97M-V": {"on_each_member's_sign": {"agree": 8, "disagree": 0}, "on_each_pair's_order": {"agree": 27, "disagree": 0, "too_close_to_tell": 1}, "mean_difference": 19.9, "mean_absolute_difference_as_percent_of_the_mean_size": 30.1, "mean_absolute_difference_in_changes_between_members_as_percent_of_their_mean_size": 19.1}, "ωB97M-V in C-PCM against ωB97M-V": {"on_each_member's_sign": {"agree": 8, "disagree": 0}, "on_each_pair's_order": {"agree": 27, "disagree": 0, "too_close_to_tell": 1}, "mean_difference": 1.49, "mean_absolute_difference_as_percent_of_the_mean_size": 8.6, "mean_absolute_difference_in_changes_between_members_as_percent_of_their_mean_size": 23.5}, "CCSD(T) against ωB97M-V": {"on_each_member's_sign": {"agree": 7, "disagree": 0}, "on_each_pair's_order": {"agree": 19, "disagree": 0, "too_close_to_tell": 2}, "mean_difference": 8.29, "mean_absolute_difference_as_percent_of_the_mean_size": 13.1, "mean_absolute_difference_in_changes_between_members_as_percent_of_their_mean_size": 17.3}}}, {"quantity": "the free energy of the whole reaction with the neutral reagent, between separate molecules with no explicit water at 25 °C, in kJ/mol", "methods_and_checks": ["Each cluster is a free molecule, whose name gives the bond that breaks after a dash, or as atoms 1 and 2 of its SMILES, and one step's rate isn't a film's etch rate. The functionals' values are def2-TZVPD single points by PySCF 2.15.1, in SMD water unless another continuum is named, on B3LYP-D4's structures, which a learned potential proposed, and with B3LYP-D4's vibrations. Any CCSD(T) is Psi4 1.11's DLPNO, with MP2's correction to the basis limit and ωB97M-V's solvation. The separate reactants are the cluster alone, and the etchant with its waters, each at 1 mol/L but for water, which is pure.", "Against eight measured equilibria, ωB97M-V's net reactions are 28 kJ/mol (109%) too favourable for the four in which HF replaces a borate's OH, and 6 (47%) off on average for the rest.", {"for": ["HF"], "about": "Against the NBS tables (Wagman et al., J. Phys. Chem. Ref. Data 11, Suppl. 2, 1982), ωB97M-V in SMD hydrates a lone HF 14 kJ/mol (43%) too weakly, and a water 4 kJ/mol (16%) too strongly, which by itself makes the side with HF too high."}], "members": [{"member": "water", "ωB97M-V": -115.2, "PBE0-D3(BJ)": -93.4, "r²SCAN-D4": -107.4, "LC-ωPBE-D3(BJ)": -100.3, "CCSD(T)": -110.0, "ωB97M-V in C-PCM": -119.5}, {"member": "HF", "ωB97M-V": -149.0, "PBE0-D3(BJ)": -125.5, "r²SCAN-D4": -142.7, "LC-ωPBE-D3(BJ)": -133.1, "CCSD(T)": -144.2, "ωB97M-V in C-PCM": -150.9}, {"member": "H₂O₂, as an oxidant", "ωB97M-V": -523.4, "PBE0-D3(BJ)": -496.2, "r²SCAN-D4": -510.6, "LC-ωPBE-D3(BJ)": -511.6, "CCSD(T)": -532.3, "ωB97M-V in C-PCM": -525.7}, {"member": "peracetic acid, as an oxidant", "ωB97M-V": -526.7, "PBE0-D3(BJ)": -497.2, "r²SCAN-D4": -504.4, "LC-ωPBE-D3(BJ)": -516.0, "CCSD(T)": -532.9, "ωB97M-V in C-PCM": -527.2}], "agreement": {"margin": 4.0, "all methods": {"on_each_member's_sign": {"agree": 4, "disagree": 0}, "on_each_pair's_order": {"agree": 5, "disagree": 1}}, "PBE0-D3(BJ) against ωB97M-V": {"on_each_member's_sign": {"agree": 4, "disagree": 0}, "on_each_pair's_order": {"agree": 5, "disagree": 0, "too_close_to_tell": 1}, "mean_difference": 25.5, "mean_absolute_difference_as_percent_of_the_mean_size": 7.8, "mean_absolute_difference_in_changes_between_members_as_percent_of_their_mean_size": 1.7}, "r²SCAN-D4 against ωB97M-V": {"on_each_member's_sign": {"agree": 4, "disagree": 0}, "on_each_pair's_order": {"agree": 5, "disagree": 0, "too_close_to_tell": 1}, "mean_difference": 12.3, "mean_absolute_difference_as_percent_of_the_mean_size": 3.7, "mean_absolute_difference_in_changes_between_members_as_percent_of_their_mean_size": 3.3}, "LC-ωPBE-D3(BJ) against ωB97M-V": {"on_each_member's_sign": {"agree": 4, "disagree": 0}, "on_each_pair's_order": {"agree": 5, "disagree": 0, "too_close_to_tell": 1}, "mean_difference": 13.3, "mean_absolute_difference_as_percent_of_the_mean_size": 4.1, "mean_absolute_difference_in_changes_between_members_as_percent_of_their_mean_size": 1.2}, "CCSD(T) against ωB97M-V": {"on_each_member's_sign": {"agree": 4, "disagree": 0}, "on_each_pair's_order": {"agree": 5, "disagree": 0, "too_close_to_tell": 1}, "mean_difference": -1.27, "mean_absolute_difference_as_percent_of_the_mean_size": 1.9, "mean_absolute_difference_in_changes_between_members_as_percent_of_their_mean_size": 3.3}, "ωB97M-V in C-PCM against ωB97M-V": {"on_each_member's_sign": {"agree": 4, "disagree": 0}, "on_each_pair's_order": {"agree": 5, "disagree": 0, "too_close_to_tell": 1}, "mean_difference": -2.25, "mean_absolute_difference_as_percent_of_the_mean_size": 0.7, "mean_absolute_difference_in_changes_between_members_as_percent_of_their_mean_size": 0.7}}}]}